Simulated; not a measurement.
{"formula": "YMgAu4Ga2", "space_group": "R-3m", "property": "electric field gradients and quadrupole couplings", "method": {"name": "r²SCAN", "program": "dft", "known_error": "These runs use's own PAW data, which differ from the ground state's."}, "notes": ["The gradients are for atoms at rest. Vzz is the tensor's principal value of largest size. A coupling is the size of eQVzz/h, for the isotope's tabulated quadrupole moment Q (Stone, IAEA, INDC(NDS)-0833, 2021). A site's number counts its element's sites in the structure's order.", "Spin–orbit coupling is left out, which can move the gradients at and beside Au. In our tests it moved some heavy elements' by next to nothing, and Bi's in Bi₂Se₃ by over half."], "caution": "Some of these results are doubtful; see the notes after them.", "values": {"sites": {"Y": {"Vzz_1e21_V_per_m2": 0.74, "asymmetry": 0.0}, "Mg": {"Vzz_1e21_V_per_m2": 0.79, "asymmetry": 0.0, "isotope": "25Mg", "quadrupole_coupling_size_MHz": 3.81, "highest_NQR_line_MHz": 1.14}, "Au1": {"Vzz_1e21_V_per_m2": -2.3, "asymmetry": 0.0, "Vzz_axis": "along c (towards a neighbouring Ga)", "isotope": "197Au", "quadrupole_coupling_size_MHz": 30.5, "highest_NQR_line_MHz": 15.2}, "Au2": {"Vzz_1e21_V_per_m2": 14.6, "asymmetry": 0.0, "Vzz_axis": "along c (towards a neighbouring Mg)", "isotope": "197Au", "quadrupole_coupling_size_MHz": 193, "highest_NQR_line_MHz": 96.6}, "Ga": {"Vzz_1e21_V_per_m2": 4.02, "asymmetry": 0.0, "isotope": "69Ga", "quadrupole_coupling_size_MHz": 16.6, "highest_NQR_line_MHz": 8.31}}}, "structure": {"cell": {"a": 4.493, "c": 25.615}, "sites": [["Y", "3a", 0, 0, 0], ["Mg", "3b", 0, 0, 0.5], ["Au", "6c", 0, 0, 0.1323], ["Au", "6c", 0, 0, 0.3931], ["Ga", "6c", 0, 0, 0.247]], "relaxed_in": "r²SCAN", "starting_structure": "a calculated one from the Alexandria database"}, "ground_state": {"method": "r²SCAN", "program": "dft", "energy_above_hull_meV_per_atom": 55, "magnetic_order": "none"}, "notes_on_the_results": {"notes": ["By Löwdin's projections in the DFT code, Au1's d orbitals hold 9.72 electrons, and dxy + dx²−y² − (dxz + dyz)/2 − dz² is +0.01, with z along the axis of Vzz; Au2's d orbitals hold 9.63 electrons, and dxy + dx²−y² − (dxz + dyz)/2 − dz² is −0.05, with z along the axis of Vzz. These counts move charge from anions to cations, so they compare only between sites with like neighbours, and to about 0.03 electron. A positive imbalance makes Vzz more positive, but uneven p orbitals, which aren't counted, often outweigh it.", "The gradient at Au1 and Au2 is less sure than the known error says. Those of linear gold(I) were 11 to 38% too small, and those of square-planar gold(III) up to 1.9 mm/s off, most of all where the measured one is near zero.", "At Y, Mg and Ga, a coarser mesh of k-points may change the gradient by up to a quarter, or by 0.04 × 10²¹ V/m² where it is small."]}, "run_times": {"this_property": ["r²SCAN single point with electric field gradients (8 atoms, 2,916 k-points): 1.8 min on 4 vCPUs (Intel Xeon).", "r²SCAN single point with electric field gradients on a coarser k-mesh as a check (8 atoms, 1,372 k-points): 82 s on 4 vCPUs (Intel Xeon).", "r²SCAN single point (8 atoms, 722 k-points): 25 s on 4 vCPUs (AMD EPYC).", "Together these used 14 vCPU-minutes."]}}